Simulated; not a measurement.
{"material": "amorphous Sr₀.₆Ca₀.₄O₁ on GaN", "family": "amorphous insulators on GaN and silicon carbide", "design": {"channel": "GaN", "host": "Sr", "guest": "Ca", "share": 0.4, "nitrogen": 0}, "what": "one cell of amorphous Sr₀.₆Ca₀.₄O₁", "formula": "Ca21Sr31O52", "method": "Quenched from the melt with the learned potential PET-MAD, which also gave the vibrations, and relaxed with its cell in r²SCAN (our DFT code). The gap with vibrations is from one snapshot, so its difference from the gap at rest is noisy. A gap is at Γ. It passes over one filled level for every 20 anions, and up to as many empty ones that are spread over fewer than ten atoms. Our DFT code is version 0.2.0, and VASP is version 6.6.1, in our patched build r10. PET-MAD gives forces in two ways, as the gradient of its energy and by a quicker direct prediction, which needn't agree with it. This cell was quenched with the gradient, and the glasses in the method's own check against measurements with the direct forces. The optical permittivity is from r²SCAN in VASP.", "check_against_measurements": {"summary": "Barriers for holes were compared with 18 photoemission values from three groups, mostly of simple oxides on GaN. A change of insulator within one group's values was 0.63 eV off, against 1.03 eV for predicting no change, but among the metal oxides alone it was hardly better than predicting no change. Barriers for electrons failed the same check (1.6 eV off, no better than no change), and oxynitrides, the interface's own dipole and the other properties are unchecked.", "properties": {"barrier for holes": {"bar": "missed, with an error in a change of 0.63 eV, where 0.5 was allowed and predicting no change gives 1.03", "least_change_taken_as_resolved": "0.65 eV"}}, "failed": {"barrier for electrons": "an error in a change of 1.63 eV, against a bar of 0.50 and 1.60 for predicting no change"}}, "known_limit": "Against 12 measured cases on GaN and SiC, ten of this method's conduction edges were within about 0.8 eV, as often high as low. MgO's was about 3 eV too low, and that of an oxide of Al and Ti 1.5 eV too high. So a change in the barrier for electrons between insulators was no better than predicting none.", "caveats": ["By our own rule, a cell is partly crystallised if its cations' strongest Bragg peak is over half a perfect crystal's. Glassy ones have 0.15 to 0.4 of it, and some lie between.", "The hybrid's gaps of these glasses can miss those of real films by about 2 eV either way. Silica's is 9.9 eV against a measured 8.9 (Afanas'ev and Stesmans, 2000), and MgO's barriers on GaN are 2.3 eV for holes and 0.1 for electrons, against a measured 1.2 and 2.8 (Supardan and colleagues, 2019)."], "quench_ps": 13.8, "partly_crystallised": false, "density_g_cm3": 3.769, "optical_permittivity_zz": 3.311, "gap_ev": {"r2scan": 2.451, "hse06": 3.364, "dielectric_dependent_pbe0": 4.507, "dielectric_dependent_pbe0_with_vibrations": 4.455}, "cations": {"Ca": {"anions_around": 4.905, "median_bond_angstrom": 2.329}, "Sr": {"anions_around": 4.968, "median_bond_angstrom": 2.5}}, "largest_force_left_ev_angstrom": 0.023, "structure_from_learned_potential": {"lattice_angstrom": [[12.454, 0.0, 0.0], [0.0, 12.454, 0.0], [0.0, 0.0, 12.454]], "sites_fractional": [["Ca", 0.6503, 0.0317, 0.8826], ["Ca", 0.8993, 0.2642, 0.9021], ["O", 0.4069, 0.6106, 0.5101], ["Sr", 0.4955, 0.595, 0.3474], ["O", 0.1429, 0.2847, 0.607], ["O", 0.7643, 0.8603, 0.8643], ["O", 0.5187, 0.3787, 0.1381], ["Sr", 0.4202, 0.0394, 0.0504], ["O", 0.5227, 0.1687, 0.9357], ["Sr", 0.709, 0.6616, 0.5322], ["Ca", 0.2642, 0.1469, 0.5654], ["O", 0.0989, 0.0187, 0.5414], ["Sr", 0.5903, 0.7511, 0.8032], ["Sr", 0.0825, 0.8361, 0.3665], ["Ca", 0.3229, 0.0223, 0.3561], ["Ca", 0.719, 0.9534, 0.6366], ["O", 0.2696, 0.9147, 0.0296], ["O", 0.8419, 0.8087, 0.5793], ["O", 0.8614, 0.4732, 0.244], ["O", 0.8677, 0.5557, 0.6108], ["Sr", 0.5331, 0.8578, 0.2461], ["Ca", 0.1002, 0.5151, 0.9753], ["Sr", 0.1638, 0.9794, 0.8743], ["O", 0.0102, 0.9514, 0.0359], ["Sr", 0.9248, 0.3042, 0.2045], ["O", 0.6004, 0.7651, 0.3964], ["O", 0.5649, 0.8698, 0.6638], ["Sr", 0.337, 0.5514, 0.8511], ["Sr", 0.2657, 0.7385, 0.1677], ["O", 0.709, 0.9217, 0.1974], ["O", 0.9115, 0.3074, 0.7246], ["O", 0.9743, 0.2871, 0.3892], ["O", 0.7255, 0.6367, 0.0886], ["O", 0.4509, 0.4007, 0.8114], ["Sr", 0.7986, 0.8856, 0.3811], ["Sr", 0.1541, 0.7042, 0.7597], ["Ca", 0.1318, 0.3454, 0.444], ["Sr", 0.4013, 0.3163, 0.9885], ["O", 0.4623, 0.0475, 0.2448], ["O", 0.4767, 0.6562, 0.9201], ["O", 0.013, 0.6114, 0.1027], ["O", 0.232, 0.0709, 0.7263], ["Sr", 0.7605, 0.4516, 0.7496], ["Ca", 0.7695, 0.6269, 0.2634], ["Sr", 0.5482, 0.5666, 0.0642], ["O", 0.6311, 0.0972, 0.7163], ["O", 0.306, 0.8391, 0.7639], ["Ca", 0.1595, 0.0075, 0.1297], ["Sr", 0.2776, 0.3325, 0.7357], ["O", 0.1787, 0.6685, 0.3242], ["O", 0.2324, 0.3914, 0.9239], ["O", 0.3653, 0.9794, 0.5257], ["Sr", 0.0361, 0.763, 0.9927], ["Ca", 0.8614, 0.5125, 0.046], ["Sr", 0.8619, 0.435, 0.4465], ["Ca", 0.5469, 0.2536, 0.7688], ["Sr", 0.6696, 0.26, 0.0328], ["Sr", 0.0474, 0.1112, 0.3918], ["O", 0.9521, 0.9797, 0.3011], ["O", 0.6399, 0.6011, 0.6963], ["Ca", 0.2238, 0.9139, 0.6183], ["O", 0.7924, 0.114, 0.9633], ["O", 0.7662, 0.3928, 0.9393], ["Ca", 0.9822, 0.9125, 0.6283], ["O", 0.6738, 0.5208, 0.3825], ["O", 0.905, 0.7053, 0.3558], ["Sr", 0.6859, 0.8163, 0.0339], ["O", 0.991, 0.5941, 0.8458], ["O", 0.2143, 0.6735, 0.9566], ["Ca", 0.222, 0.6108, 0.5028], ["Sr", 0.0327, 0.4556, 0.6806], ["Ca", 0.0477, 0.158, 0.7008], ["Sr", 0.5087, 0.4792, 0.6303], ["O", 0.8912, 0.046, 0.6978], ["O", 0.5471, 0.2577, 0.3618], ["O", 0.057, 0.5095, 0.4667], ["Sr", 0.4332, 0.0075, 0.7279], ["O", 0.9994, 0.3597, 0.0316], ["O", 0.7527, 0.2268, 0.204], ["O", 0.2429, 0.1908, 0.38], ["O", 0.2186, 0.9153, 0.2673], ["O", 0.0228, 0.8508, 0.7979], ["Ca", 0.0266, 0.5819, 0.2766], ["Ca", 0.9092, 0.9948, 0.8744], ["Ca", 0.1394, 0.2542, 0.9904], ["Sr", 0.6478, 0.1003, 0.3], ["O", 0.0464, 0.145, 0.8818], ["O", 0.4114, 0.2158, 0.6499], ["O", 0.6501, 0.3326, 0.6363], ["O", 0.4536, 0.6941, 0.1863], ["O", 0.7117, 0.0483, 0.4777], ["O", 0.1184, 0.7637, 0.5653], ["Ca", 0.9684, 0.6689, 0.5181], ["Ca", 0.3659, 0.798, 0.9312], ["O", 0.2219, 0.53, 0.6861], ["Sr", 0.4601, 0.8026, 0.5323], ["Ca", 0.6497, 0.3695, 0.2747], ["Sr", 0.8663, 0.7191, 0.766], ["Sr", 0.8618, 0.0278, 0.1362], ["Sr", 0.7914, 0.1916, 0.6256], ["Sr", 0.5537, 0.1754, 0.532], ["Sr", 0.3908, 0.2446, 0.2541], ["O", 0.5256, 0.9073, 0.9466], ["O", 0.2749, 0.1751, 0.0857]]}, "structure_after_r2scan": {"lattice_angstrom": [[12.428, 0.206, -0.372], [0.206, 12.384, -0.174], [-0.372, -0.174, 12.584]], "sites_fractional": [["Ca", 0.6581, 0.03, 0.8892], ["Ca", 0.8983, 0.2644, 0.9022], ["O", 0.4235, 0.6244, 0.516], ["Sr", 0.4917, 0.5926, 0.3419], ["O", 0.1366, 0.2823, 0.6], ["O", 0.7703, 0.8665, 0.8624], ["O", 0.5231, 0.3828, 0.1238], ["Sr", 0.4276, 0.0326, 0.0495], ["O", 0.5219, 0.1579, 0.9351], ["Sr", 0.7017, 0.6491, 0.5334], ["Ca", 0.259, 0.1407, 0.5643], ["O", 0.0954, 0.0247, 0.562], ["Sr", 0.5883, 0.7685, 0.8107], ["Sr", 0.0807, 0.8313, 0.3638], ["Ca", 0.3253, 0.0103, 0.3559], ["Ca", 0.7163, 0.9578, 0.639], ["O", 0.2783, 0.9104, 0.0323], ["O", 0.8375, 0.8063, 0.5772], ["O", 0.8643, 0.4795, 0.2349], ["O", 0.8679, 0.5496, 0.5956], ["Sr", 0.5388, 0.8436, 0.2104], ["Ca", 0.0873, 0.513, 0.971], ["Sr", 0.18, 0.9838, 0.8705], ["O", 0.0066, 0.9494, 0.0483], ["Sr", 0.919, 0.3039, 0.1938], ["O", 0.6078, 0.7585, 0.3758], ["O", 0.564, 0.8755, 0.6621], ["Sr", 0.3134, 0.5364, 0.861], ["Sr", 0.2581, 0.731, 0.1647], ["O", 0.7144, 0.9262, 0.2021], ["O", 0.9174, 0.3087, 0.7275], ["O", 0.9835, 0.2882, 0.3706], ["O", 0.7139, 0.6402, 0.0916], ["O", 0.4434, 0.3929, 0.8325], ["Sr", 0.7935, 0.881, 0.3855], ["Sr", 0.1556, 0.7071, 0.7568], ["Ca", 0.137, 0.3447, 0.4397], ["Sr", 0.3975, 0.3052, 0.9919], ["O", 0.4586, 0.0341, 0.2457], ["O", 0.4686, 0.6409, 0.8739], ["O", 0.0032, 0.6195, 0.0923], ["O", 0.2429, 0.0951, 0.738], ["Sr", 0.774, 0.456, 0.7494], ["Ca", 0.7567, 0.6289, 0.2678], ["Sr", 0.5454, 0.5626, 0.0385], ["O", 0.6362, 0.1024, 0.7265], ["O", 0.3, 0.8498, 0.7786], ["Ca", 0.1662, 0.0046, 0.127], ["Sr", 0.278, 0.3115, 0.7393], ["O", 0.1835, 0.66, 0.3224], ["O", 0.2193, 0.3819, 0.9205], ["O", 0.3532, 0.9723, 0.528], ["Sr", 0.039, 0.7669, 0.9817], ["Ca", 0.8522, 0.5166, 0.0534], ["Sr", 0.8691, 0.4355, 0.4303], ["Ca", 0.5501, 0.2594, 0.7753], ["Sr", 0.6696, 0.263, 0.0301], ["Sr", 0.0432, 0.1095, 0.4042], ["O", 0.9429, 0.9757, 0.3208], ["O", 0.6701, 0.6224, 0.7158], ["Ca", 0.2249, 0.9094, 0.6227], ["O", 0.7976, 0.1186, 0.9692], ["O", 0.7634, 0.3943, 0.9378], ["Ca", 0.9787, 0.9133, 0.6301], ["O", 0.6753, 0.5149, 0.3749], ["O", 0.9051, 0.7054, 0.3518], ["Sr", 0.729, 0.8191, 0.0402], ["O", 0.0011, 0.5962, 0.8271], ["O", 0.2145, 0.6712, 0.9642], ["Ca", 0.2281, 0.6118, 0.5035], ["Sr", 0.0382, 0.454, 0.6721], ["Ca", 0.0488, 0.1592, 0.7037], ["Sr", 0.4987, 0.5234, 0.6868], ["O", 0.8889, 0.0478, 0.7011], ["O", 0.5355, 0.2613, 0.3525], ["O", 0.062, 0.5111, 0.4617], ["Sr", 0.4383, 0.0238, 0.7188], ["O", 0.998, 0.3621, 0.0331], ["O", 0.7473, 0.2235, 0.2067], ["O", 0.2414, 0.1803, 0.3808], ["O", 0.2113, 0.9101, 0.2676], ["O", 0.0307, 0.8577, 0.7981], ["Ca", 0.0236, 0.5841, 0.2688], ["Ca", 0.9175, 0.9994, 0.8789], ["Ca", 0.137, 0.2513, 0.9928], ["Sr", 0.6424, 0.0974, 0.3031], ["O", 0.0449, 0.1399, 0.8847], ["O", 0.4136, 0.2116, 0.6462], ["O", 0.6384, 0.3494, 0.6537], ["O", 0.4448, 0.6778, 0.1703], ["O", 0.7015, 0.0612, 0.4868], ["O", 0.1193, 0.764, 0.5638], ["Ca", 0.9669, 0.6676, 0.5153], ["Ca", 0.3691, 0.786, 0.9361], ["O", 0.2314, 0.5303, 0.6814], ["Sr", 0.4736, 0.814, 0.5123], ["Ca", 0.6383, 0.3652, 0.2692], ["Sr", 0.8575, 0.7187, 0.7553], ["Sr", 0.8624, 0.0326, 0.1514], ["Sr", 0.7841, 0.193, 0.6372], ["Sr", 0.5528, 0.2116, 0.5309], ["Sr", 0.3729, 0.2309, 0.2551], ["O", 0.5455, 0.8841, 0.9798], ["O", 0.2759, 0.1688, 0.0869]]}, "run_times": ["r²SCAN and HSE06 on the channel's crystal in our DFT code (4 atoms): 11 s on 16 vCPUs (Intel Xeon).", "melt and quench of the insulator on the channel with PET-MAD, 10 runs (287 atoms): 1,364 to 3,311 s each on 16 vCPUs (AMD EPYC).", "r²SCAN relaxation of the stack in our DFT code, 10 runs (377 atoms): 478 to 1,811 s each on 16 vCPUs (AMD EPYC, Intel Xeon).", "melt, quench and vibrations of the glass with PET-MAD, on its energy's gradient, 6 runs (104 atoms): 2,896 to 4,049 s each on 4 vCPUs (AMD EPYC).", "r²SCAN relaxation of the glass in our DFT code, 6 runs (104 atoms): 181 to 706 s each on 16 vCPUs (AMD EPYC).", "levels of the glass in our DFT code, once with HSE06 and twice with dielectric-dependent PBE0, 6 runs (104 atoms): 268 to 475 s each on 16 vCPUs (AMD EPYC, Intel Xeon)."]}